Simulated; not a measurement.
{"formula": "La2MnAgAs2O2", "space_group": "P-4m2", "property": "magnetic ground state among collinear orders", "method": {"name": "r²SCAN", "program": "dft", "known_error": "On metals of V to Ni other than oxides and halides in our tests, it told rightly whether a magnet has a net moment or is an antiferromagnet in 82 of 96, made strong magnets' net moments 14% too large on average, and gave moments to 13 of 22 that have no magnetic order. Its competing phases and elements may have used one too. Put on one zero, their energies agreed within 0.13 meV per atom in nine of ten, but about one magnetic run in fifty ended in another state."}, "notes": ["The moments are spins alone, and a site's is that within a sphere whose radius is about 0.4 of its atom's shortest bond.", "The polarisation is averaged over about 0.1 eV.", "r²SCAN can give a metal moments that are too large, or that the real one lacks, and can choose the wrong order."], "caution": "Some of these results are doubtful; see the notes after them.", "structure": {"cell": {"a": 4.142, "c": 9.135}, "sites": [["La", "2g", 0, 0.5, 0.3696], ["Mn", "1a", 0, 0, 0], ["Ag", "1b", 0.5, 0.5, 0], ["As", "2g", 0, 0.5, 0.8268], ["O", "1c", 0.5, 0.5, 0.5], ["O", "1d", 0, 0, 0.5]], "relaxed_in": "r²SCAN", "starting_structure": "a calculated one from the Open Quantum Materials Database"}, "values": {"magnetic_order": "ferromagnetic", "kind_of_order_is_decided_in_this_method": true, "net_moment_μB_per_formula_unit": 4.0, "magnetisation_T": 0.3, "site_moments_μB": {"Mn": 4.02, "As": -0.11}, "spin_polarisation_at_fermi_level_percent": 100, "whole_band_gap_of_the_insulating_spin_eV": 1.2, "list_of_orders": [{"order": "parallel spins", "energy_meV_per_magnetic_atom": 0}, {"order": "spins opposed in none of the Mn–Mn pairs at 4.14 Å and all at 9.14 Å", "energy_meV_per_magnetic_atom": 11.2}, {"order": "spins opposed in 1/4 of the Mn–Mn pairs at 4.14 Å and none at 9.14 Å", "energy_meV_per_magnetic_atom": 15.6}, {"order": "spins opposed in half of the Mn–Mn pairs at 4.14 Å and all at 9.14 Å", "energy_meV_per_magnetic_atom": 22}, {"order": "spins opposed in all of the Mn–Mn pairs at 4.14 Å and all at 9.14 Å", "energy_meV_per_magnetic_atom": 146}]}, "ground_state": {"method": "r²SCAN", "program": "dft", "energy_above_hull_meV_per_atom": 36}, "notes_on_the_results": {"notes": ["By their coarse meshes of k-points, the list's energies can be several meV off.", "This is the lowest state found from seven collinear starts. The list's distances and energies, per Mn, are from rougher runs with fewer k-points, on the structure relaxed from parallel spins. With the two compared states relaxed and with the full k-points, the best other state lies 6.4 meV per Mn higher. The list leaves out further states, from +30 up.", "It is a half-metal, with its gap in the minority spin."]}}